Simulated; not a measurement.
{"formula": "C16H8Br2N2", "space_group": "Cc", "property": "Bader charges", "method": {"name": "r²SCAN+rVV10, with Bader's analysis of the density", "program": "our DFT code", "known_error": "In our tests on over 100 crystals, our DFT code's and VASP's mean charges of an element differed by 0.01 e in the median, and by about 0.3 e at most, in perchlorates, where our DFT code's match a calculation with all the electrons."}, "notes": ["Sites are numbered by element in the order of the structure's list, and are given only where an element's atoms differ by 0.05 e or more.", "A Bader charge is not an oxidation state: in a salt it's usually smaller, and in an alloy it also counts how the atoms share the space.", "Our own script averages the atoms' charges, and gives any maximum of the density on a bond between two like atoms of a non-metal or metalloid to those atoms.", "The remaining notes are on the crystal's structure and ground state.", "In a crystal of molecules, the gap in r²SCAN+rVV10 was typically 35 to 45% narrower than by G₀W₀ in our tests."], "values": {"mean_charges_e": {"C": 0.12, "H": 0.08, "N": -1.26, "Br": 0.01}, "charges_of_unlike_sites_e": {"C1": -0.03, "C2": 0.08, "C3": -0.03, "C4": -0.2, "C5": 0.94, "C6": 0.11, "C7": 0.92, "C8": 0.01, "C9": 0.11, "C10": -0.04, "C11": 0.01, "C12": 0.02, "C13": -0.04, "C14": -0.01, "C15": -0.01, "C16": 0.0, "H1": 0.09, "H2": 0.07, "H3": 0.09, "H4": 0.06, "H5": 0.07, "H6": 0.09, "H7": 0.11, "H8": 0.07, "Br1": -0.03, "Br2": 0.05}, "mean_basin_volumes_Å3": {"C": 10.4, "H": 6.2, "N": 22.7, "Br": 33.4}}, "structure": {"cell": {"a": 13.665, "b": 11.855, "c": 8.393, "beta": 102.24}, "sites": [["C", "4a", 0, -0.0005, 0], ["C", "4a", 0.013, 0.3184, 0.9817], ["C", "4a", 0.0348, 0.1059, 0.974], ["C", "4a", 0.0747, 0.3603, 0.8917], ["C", "4a", 0.199, 0.2272, 0.2971], ["C", "4a", 0.2713, 0.2425, 0.1999], ["C", "4a", 0.285, 0.0366, 0.1627], ["C", "4a", 0.3032, 0.3512, 0.1741], ["C", "4a", 0.3117, 0.1489, 0.1325], ["C", "4a", 0.3644, 0.4186, 0.6008], ["C", "4a", 0.3754, 0.3703, 0.0815], ["C", "4a", 0.3819, 0.168, 0.0366], ["C", "4a", 0.4002, 0.3121, 0.5777], ["C", "4a", 0.4127, 0.2762, 0.0115], ["C", "4a", 0.4126, 0.4844, 0.06], ["C", "4a", 0.4847, 0.297, 0.5091], ["H", "4a", 0.043, 0.0723, 0.4741], ["H", "4a", 0.1021, 0.1123, 0.9265], ["H", "4a", 0.2723, 0.4203, 0.232], ["H", "4a", 0.2971, 0.4252, 0.649], ["H", "4a", 0.3609, 0.2387, 0.6098], ["H", "4a", 0.4125, 0.0971, 0.9822], ["H", "4a", 0.4675, 0.287, 0.9367], ["H", "4a", 0.476, 0.1183, 0.542], ["N", "4a", 0.1392, 0.2165, 0.375], ["N", "4a", 0.267, 0.0567, 0.6862], ["Br", "4a", 0.0927, 0.4813, 0.382], ["Br", "4a", 0.1468, 0.2787, 0.764]], "relaxed_in": "r²SCAN+rVV10", "starting_structure": "a measured one from the Crystallography Open Database"}, "ground_state": {"method": "r²SCAN+rVV10", "program": "our DFT code", "energy_above_hull_meV_per_atom": 397, "magnetic_order": "none"}, "run_times": {"this_property": ["Our DFT code, r²SCAN+rVV10 single point with Bader charges (56 atoms, 60 k-points): 34 s on 16 vCPUs (AMD EPYC)."]}}